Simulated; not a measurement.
{"formula": "Y4SbTeSe2", "space_group": "P2/m", "property": "Mössbauer parameters", "of": {"nucleus": "121Sb"}, "method": {"name": "r²SCAN+rVV10", "program": "dft", "known_error": "In our tests its isomer shifts missed 16 measured ones by 0.5 mm/s on average, and its quadrupole couplings missed 83 measured ones of various elements, three of them Sb's, by 10% in the median."}, "notes": ["The parameters are for atoms at rest. Velocities are for the γ ray of 37.13 keV. The coupling is eQVzz, for the ground level's tabulated quadrupole moment Q of −543 mb (Stone, IAEA, INDC(NDS)-0833, 2021).", "The isomer shift is against InSb, from the density at the nucleus by a straight line that is fitted to the measured shifts of 16 sites. In our tests that line put InSb itself at +0.47 mm/s, and not at zero. How well it ranks similar crystals hasn't been tested.", "Spin–orbit coupling is left out, which can move the gradients at and beside Sb and Te. In our tests it moved some heavy elements' by next to nothing, and Bi's in Bi₂Se₃ by over half."], "caution": "Some of these results are doubtful; see the notes after them.", "structure": {"cell": {"a": 7.277, "b": 4.198, "c": 7.315, "beta": 109.37}, "sites": [["Y", "2m", 0.2344, 0, 0.7243], ["Y", "2n", 0.2494, 0.5, 0.269], ["Sb", "1a", 0, 0, 0], ["Te", "1e", 0.5, 0.5, 0], ["Se", "1f", 0, 0.5, 0.5], ["Se", "1g", 0.5, 0, 0.5]], "relaxed_in": "r²SCAN+rVV10", "starting_structure": "a calculated one from the Alexandria database"}, "values": {"sites": {"Sb": {"isomer_shift_mm_per_s": 1.73, "quadrupole_coupling_mm_per_s": 0.54, "Vzz_1e21_V_per_m2": -1.22, "asymmetry": 0.61, "Vzz_axis": "along b"}}}, "ground_state": {"method": "r²SCAN+rVV10", "program": "dft", "energy_above_hull_meV_per_atom": 23, "magnetic_order": "none"}, "notes_on_the_results": {"notes": ["At Sb, a coarser mesh of k-points changes the quadrupole coupling by 0.03 mm/s.", "By Löwdin's projections, Sb's valence shell holds 1.50 s and 4.02 p electrons, of which the p orbital along the axis of Vzz holds 1.34 electrons, and the two across it 1.34 each on average. These counts move charge from anions to cations, so they compare only between sites with like neighbours, and to about 0.03 electron. In our tests an imbalance of under 0.2 electron followed the gradient poorly. In a few test crystals an s electron was worth about −19 mm/s of shift, and a p electron +1."]}, "run_times": {"this_property": ["r²SCAN+rVV10 single point with electric field gradients, 2 runs (8 atoms): 22 s (960 k-points) and 35 s (1,936 k-points) on 16 vCPUs (AMD EPYC).", "r²SCAN+rVV10 single point (8 atoms, 420 k-points): 17 s on 16 vCPUs (AMD EPYC).", "Together these used 20 vCPU-minutes."]}}